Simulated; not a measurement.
{"formula": "Ca2AlNbO6", "space_group": "P2_1/c", "property": "relaxed structure and formation energy", "method": {"name": "r²SCAN", "program": "dft", "known_error": "On oxides and halides in our tests, it missed measured formation enthalpies by 0.07 eV per atom and volumes by 1% on average. Its competing phases and elements may have used one too. Put on one zero, their energies agreed within 0.13 meV per atom in nine of ten, but about one magnetic run in fifty ended in another state."}, "notes": ["A learned potential took the relaxation's first steps, and DFT finished it. No distortion of lower symmetry was looked for, except any that an order of spins or orbitals brings, so the crystal may be unstable against one.", "The hull is built from a list of measured and predicted phases of these elements, in the same method. Most of those were relaxed by a learned potential and then loosely by DFT, which in a few left the potential's cell as it was.", "In our tests the cohesive energies of 22 transition metals missed by 0.4 eV per atom on average, and a compound carries its elements' errors in proportion.", "A label such as O1 counts that element's sites, in the structure's order.", "The formation energy is relative to fcc Ca, fcc Al, bcc Nb and O₂ molecules.", "Our list of phases has no other structure of this formula, so none was compared.", "In a wide-gap oxide of Ti, V, Nb, Ta, Mo or W, the gap in r²SCAN is typically 0 to 15% below the measured edge of absorption, by our tests."], "values": {"formation_energy_eV_per_atom": -3.287, "energy_above_hull_meV_per_atom": 0, "cohesive_energy_eV_per_atom": 6.41, "band_gap_eV": 4.03, "gap_is_direct": false, "least_direct_gap_eV": 4.07, "density_g_per_cm3": 4.44, "volume_Å3_per_atom": 11.06, "magnetic_order": "none", "dimensions_of_bonding": 3, "is_polar": false, "nearest_neighbours_Å": {"Al–O": 1.91, "Nb–O": 1.98, "Ca–O": 2.35}, "neighbours": {"Ca": "10 O (8 at 2.35 to 2.68 and 2 at 3.03 to 3.04 Å) [2 more O at 3.22 to 3.23 Å]", "Al": "6 O (4 at 1.91 and 2 at 1.92 Å) [AlO₆ octahedron]", "Nb": "6 O at 1.98 Å [NbO₆ octahedron]", "O1": "1 Al at 1.92 Å, 1 Nb at 1.98 Å (Al–O–Nb 156°) and 3 Ca (1 at 2.38, 1 at 2.60 and 1 at 2.65 Å)", "O2": "1 Al at 1.91 Å, 1 Nb at 1.98 Å (Al–O–Nb 156°) and 3 Ca (1 at 2.38, 1 at 2.58 and 1 at 2.68 Å)", "O3": "1 Al at 1.91 Å, 1 Nb at 1.98 Å (Al–O–Nb 156°) and 4 Ca (2 at 2.35 to 2.46 and 2 at 3.03 to 3.04 Å)"}, "shortest_distances_of_other_pairs_Å": {"Ca–Al": 3.15, "Ca–Nb": 3.16, "Ca–Ca": 3.76, "Al–Nb": 3.8}, "lowest_mixture_of_other_formulas": [{"formula": "Ca4Nb2O9", "space_group": "P2_1/c", "share_of_atoms": 0.375, "formation_energy_eV_per_atom": -3.243, "structure_is_from": "the Materials Project"}, {"formula": "CaAl2O4", "space_group": "P2_1/m", "share_of_atoms": 0.35, "formation_energy_eV_per_atom": -3.327, "structure_is_from": "the Materials Project"}, {"formula": "Ca2Nb2O7", "space_group": "P2_1", "share_of_atoms": 0.275, "formation_energy_eV_per_atom": -3.2, "structure_is_from": "the Materials Project"}], "energy_above_that_mixture_meV_per_atom": -26}, "structure": {"cell": {"a": 5.36, "b": 5.425, "c": 9.297, "beta": 125.07}, "sites": [["Ca", "4e", 0.2413, 0.0369, 0.749], ["Al", "2a", 0, 0, 0], ["Nb", "2d", 0.5, 0, 0.5], ["O", "4e", 0.1698, 0.2171, 0.4625], ["O", "4e", 0.2449, 0.7085, 0.462], ["O", "4e", 0.3172, 0.0164, 0.245]], "relaxed_in": "r²SCAN", "before_relaxation": {"source": "a calculated one from the Open Quantum Materials Database", "space_group": "P2_1/c", "cell": {"a": 5.363, "b": 5.446, "c": 9.312, "beta": 125.04}, "sites": [["Ca", "4e", 0.2407, 0.04, 0.7487], ["Al", "2a", 0, 0, 0], ["Nb", "2d", 0.5, 0, 0.5], ["O", "4e", 0.1633, 0.2154, 0.4607], ["O", "4e", 0.2447, 0.7045, 0.4599], ["O", "4e", 0.3197, 0.019, 0.2435]]}}, "notes_on_the_results": {"notes": ["Through its 10 O, Ca shares faces with 2 Ca, 2 Al and 2 Nb, edges with 4 Ca, 2 Al and 2 Nb, and corners with 8 Ca. Through its 6 O, Al shares faces with 4 Ca, edges with 4 Ca, and corners with 6 Nb. Through its 6 O, Nb shares faces with 4 Ca, edges with 4 Ca, and corners with 6 Al.", "The relaxed crystal is itself among the listed phases, one from Alexandria.", "No moments survive from a start with parallel spins.", "The band gap is indirect, from a point near k = (0.4, 0.33, −0.4) to Γ. The least direct gap lies at Γ. Here k is in the reciprocal axes of the conventional cell."]}, "run_times": {"relaxation_and_ground_state": ["r²SCAN single point (20 atoms, 36 k-points, spin-polarised): 17 s on 4 vCPUs (AMD EPYC).", "r²SCAN single point (20 atoms, 200 k-points): 7 s on 16 vCPUs (AMD EPYC).", "r²SCAN relaxation (20 atoms, 36 k-points, 5 steps): 7 s on 16 vCPUs (AMD EPYC).", "r²SCAN single point with band energies (20 atoms, 36 k-points, bands at 97 k-points): 8 s on 16 vCPUs (AMD EPYC).", "r²SCAN single point with band energies (20 atoms, 36 k-points, bands at 32 k-points): 15 s on 4 vCPUs (AMD EPYC).", "Together these used 8.0 vCPU-minutes."]}}